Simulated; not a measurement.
{"formula": "Am2I5", "space_group": "P2_1/m", "property": "relaxed structure and formation energy", "method": {"name": "r²SCAN+rVV10", "program": "dft", "known_error": "On compounds of Pa to Cm in our tests, with or without rVV10, it missed over 50 measured formation enthalpies by 0.07 to 0.08 eV per atom and 147 volumes by 2.2% on average."}, "notes": ["DFT took every step of the relaxation. No distortion of lower symmetry was looked for, except any that an order of spins or orbitals brings, so the crystal may be unstable against one.", "The values with spin–orbit coupling rest on a further run, with no atom moved and the spins started along c. All the others leave it out. With Pa to Cm we haven't tested the coupling's effect on the formation energy against measurement, and it can differ much between functionals and between programs.", "The hull is built from a list of measured and predicted phases of these elements, in the same method. Most of those were relaxed by a learned potential and then loosely by DFT, which in a few left the potential's cell as it was.", "In our tests the cohesive energies of Th to Cm missed by up to 1 eV per atom.", "The density takes Am's mass number as 243.", "The states at the Fermi level are averaged over about 0.1 eV.", "A label such as Am1 counts that element's sites, in the structure's order.", "Nearly all the compounds of Am from which the hull is built are copies of like elements' compounds, so a missing competing phase is likelier than usual.", "A partly filled 5f shell has several states in r²SCAN, and a calculation can end in one that is up to 0.1 eV per atom above the lowest, with another gap and another ranking of the magnetic orders. In our tests, r²SCAN's volumes for metals with moments on americium ran from 4 to 15% too large. In our tests against measurement, r²SCAN bound trivalent americium too weakly, by about 0.8 eV for each Am atom, and tetravalent by 0.4. So it can make americium divalent where it really isn't.", "The moments on americium are the spins alone, without the orbital moment. In trivalent americium, the usual kind, the orbital moment cancels the spin, so americium may really have no moment.", "Americium has no stable isotope, so this crystal is radioactive.", "DFT can miss strong correlation in the 5f bands of americium, so the real states at the Fermi level may be quite different.", "Without a U, r²SCAN+rVV10 can turn an insulating oxide or halide with moments into a metal.", "r²SCAN+rVV10 can give a metal moments that are too large, or that the real one lacks, and can choose the wrong order."], "caution": "Some of these results are doubtful; see the notes after them.", "values": {"formation_energy_eV_per_atom": -1.519, "energy_above_hull_meV_per_atom": 0, "cohesive_energy_eV_per_atom": 3.31, "band_gap_eV": 0.0, "states_at_fermi_level_per_eV_per_atom": 1.02, "unenhanced_sommerfeld_coefficient_mJ_per_K2_per_mol_of_atoms": 2.39, "density_g_per_cm3": 6.68, "volume_Å3_per_atom": 39.82, "magnetic_order": "ferromagnetic", "kind_of_order_is_decided_in_this_method": false, "net_moment_μB_per_formula_unit": 13.0, "formation_energy_with_spin_orbit_eV_per_atom": -1.498, "band_gap_with_spin_orbit_eV": 0.0, "states_at_fermi_level_with_spin_orbit_per_eV_per_atom": 1.49, "dimensions_of_bonding": 2, "is_polar": false, "nearest_neighbours_Å": {"Am–I": 3.12}, "neighbours": {"Am1": "7 I at 3.12 to 3.34 Å", "Am2": "7 I (2 at 3.22, 3 at 3.27 and 2 at 3.30 Å)", "I1": "2 Am at 3.12 Å (90° apart)", "I2 and I3": "3 Am at 3.27 to 3.34 Å", "I4 and I5": "3 Am at 3.19 to 3.34 Å"}, "lowest_mixture_of_other_formulas": [{"formula": "AmI3", "space_group": "Cmcm", "share_of_atoms": 0.571, "formation_energy_eV_per_atom": -1.357, "structure_is_by_analogy": true}, {"formula": "AmI2", "space_group": "Pnma", "share_of_atoms": 0.429, "formation_energy_eV_per_atom": -1.626, "structure_is_by_analogy": true}], "energy_above_that_mixture_meV_per_atom": -47}, "structure": {"cell": {"a": 8.591, "b": 4.418, "c": 14.688, "beta": 89.62}, "sites": [["Am", "2e", 0.0713, 0.25, 0.1495], ["Am", "2e", 0.5787, 0.25, 0.6475], ["I", "2e", 0.1557, 0.25, 0.7797], ["I", "2e", 0.1419, 0.25, 0.3727], ["I", "2e", 0.4464, 0.25, 0.186], ["I", "2e", 0.6597, 0.25, 0.4298], ["I", "2e", 0.7998, 0.25, 0.988]], "relaxed_in": "r²SCAN+rVV10", "before_relaxation": {"source": "a guess, made by putting other elements into another crystal's structure, with its cell estimated from like compounds, by learned potentials and a fit to DFT's volumes", "space_group": "P2_1/m", "cell": {"a": 9.229, "b": 4.254, "c": 14.982, "beta": 93.98}, "sites": [["Am", "2e", 0.0855, 0.25, 0.1581], ["Am", "2e", 0.6092, 0.25, 0.6487], ["I", "2e", 0.1321, 0.25, 0.7894], ["I", "2e", 0.1495, 0.25, 0.3745], ["I", "2e", 0.4267, 0.25, 0.1973], ["I", "2e", 0.6283, 0.25, 0.429], ["I", "2e", 0.8219, 0.25, 0.9815]]}}, "notes_on_the_results": {"notes": ["Through its 7 I, Am1 shares edges with 6 Am. Through its 7 I, Am2 shares faces with 2 Am, and edges with 4 Am.", "The strongest bonds, judged by their lengths, form layers, and the shortest contact between those is I–I at 4.10 Å.", "The formation energy is relative to double hcp Am (antiferromagnetic in r²SCAN+rVV10, unlike the real metal) and solid I₂.", "The AmI₂ in the mixture lies 5 meV per atom below a measured form, which is in space group P2_1/c (COD 4031505).", "Another structure of this formula, one built by analogy with a form of Pu₂I₅, in space group C2/c, lies 11 meV per atom above the crystal.", "The magnetic order is undecided, since the lowest states are too close to rank with confidence.", "Spin–orbit coupling's change in the states at the Fermi level is so large that it may come from a sharp peak in the density of states, and is then unreliable."]}, "run_times": {"relaxation_and_ground_state": ["r²SCAN+rVV10 single point (14 atoms, 16 k-points, spin-polarised): 6.4 min on 4 vCPUs (Intel Xeon).", "r²SCAN+rVV10 single point, 24 runs (spin-polarised, light settings): from 70 s (14 atoms, 56 k-points) to 5.3 min (28 atoms, 30 k-points) on 16 vCPUs, summing to 71 min.", "r²SCAN+rVV10 relaxation, 7 runs (spin-polarised): from 4.6 min (14 atoms, 72 k-points, 2 steps) to 34 min (28 atoms, 96 k-points, 2 steps) on 16 vCPUs (Intel Xeon), summing to 2.0 h.", "r²SCAN+rVV10 single point with band energies, 2 runs (14 atoms, 192 k-points, spin-polarised): 5.0 min (bands at 5 k-points) and 8.0 min (bands at 150 k-points) on 16 vCPUs (Intel Xeon).", "r²SCAN+rVV10 single point with density of states (14 atoms, 32 k-points, 256-point k-mesh for the density of states, spin-polarised): 3.0 min on 16 vCPUs (Intel Xeon).", "r²SCAN+rVV10+SOC single point with density of states (14 atoms, 32 k-points, 256-point k-mesh for the density of states): 20 min on 16 vCPUs (Intel Xeon).", "Together these used 61 vCPU-hours."]}}